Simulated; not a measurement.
{"material": "Co₂Si on c-BN(001)", "family": "contacts to nitride semiconductors", "design": {"semiconductor": "c-BN", "face": "(001)", "contact": "Co2Si"}, "name": "Co₂Si on c-BN(001)", "semiconductor": "c-BN", "semiconductor_face": "(001)", "contact": "Co2Si", "contact_structure": "Co₂Si type", "contact_space_group": "Pnma", "spin": "parallel moments", "terminating_element": null, "segregated_element": null, "method": "Periodic cells of alternating semiconductor and contact, each with two interfaces and its own orientation of the contact, which takes the strain. The learned potential PET-MAD chose each cell's endings and arrangement. Our DFT code then relaxed all but the semiconductor's middle in r²SCAN (PAW, 480 eV). A barrier joins r²SCAN's Fermi level to the bulk's HSE06 band edges through the electrostatic potential in that middle, with spin–orbit coupling in the valence edge. It and the interface energy are means of the cell's two interfaces. The interface energy is against the bulk semiconductor and the strained contact, whose strain energy is the learned potential's, at the chemical potentials given, which are in the middle of any range that is left free, and against the pure element for any added atoms. That with no reservoir has each cell at the potentials that favour it least, of those that the two crystals allow. A relaxation has settled once its forces are under 0.12 eV/Å and the next step promises under 0.03 eV, or once they are under 0.35 eV/Å and two steps have gained under 0.03 eV.", "check_against_measurements": {"summary": "This method failed its comparison with measurements on such contacts. Against published electron barriers of 13 contacts on GaN and AlN, it was 1.16 eV off (root mean square), though studies of n-type and p-type layers differ by more than that among themselves. Within one study, the difference between two contacts was 1.00 eV off, which is worse than the 0.42 eV of predicting none. AlGaN₂, BN, most compounds and interface energies are unchecked. That comparison came before the search was made to favour stoichiometric faces, and a rerun of most of its cases was still worse than predicting none. The calculated gaps of GaN and AlN are 3.15 and 5.61 eV, against a measured 3.43 (Liu et al., MRS Proceedings) and 6.02 (Physical Review B 82, 075208, 2010). So these values are this method's, and aren't known to be a real contact's.", "properties": {}}, "notes": ["every interface is clean and at 0 K; the search lets the outer 3 to 4 Å of each crystal mix, which for a reactive metal can take up most or all of the contact, as that may be only 11 Å thick", "the search is short and can miss the lowest arrangement, and the barriers have no image lowering or band bending", "the k-mesh is shifted to leave out the zone's centre, so states at a band's very edge aren't sampled; a negative barrier means that the Fermi level lies in the band, and its size is rough", "VASP supplied the band edges' small steps from the k-mesh to the true extrema, and the spin–orbit shift", "in choosing the cells, any more or less N than a stoichiometric face has was priced at whichever end of the semiconductor's range of chemical potentials favours it least", "the learned potential has no spin; in r²SCAN the moments were set parallel and no other order was tried, though the real crystal may be antiferromagnetic or nonmagnetic"], "caution": "Some of these results are doubtful; see the notes after them.", "electron_barrier_eV": 3.48, "hole_barrier_eV": 2.3, "hse06_band_gap_eV": 5.78, "interface_energy_J_per_m2": 4.07, "interface_energy_with_no_reservoir_J_per_m2": 4.33, "values_are": "means over the cells", "cells_without_a_result": 0, "barrier_standard_error_eV": 0.19, "barrier_standard_error_is": "from the 0.27 eV by which such a contact's cells usually scatter", "chemical_potentials_against_the_elements_eV": {"B": -1.32, "N": -1.32, "Co": -0.25, "Si": -0.5}, "cells": [{"contact_face": "(011)", "contact_strains_percent": [5.3, -2.9], "area_angstrom2": 39.2, "formula": "B51Co33N51Si19", "electron_barrier_eV": 3.54, "hole_barrier_eV": 2.24, "interface_energy_J_per_m2": 3.82, "rough_electron_barriers_at_the_semiconductors_upper_and_lower_faces_from_the_field_in_its_middle_eV": [3.61, 3.48], "k_mesh": [6, 4, 1], "largest_force_eV_per_angstrom": 0.315, "relaxation_settled": true, "thickest_mixed_layer_angstrom": 0.0, "contact_atoms": 52, "contact_atoms_over_3.6_angstrom_from_the_semiconductors": 30, "structure_from_the_learned_potential": {"lattice_angstrom": [[5.11, 0.0, 0.0], [0.0, 7.665, 0.0], [1.159, -0.301, 29.935]], "species": ["Si", "Si", "Si", "Si", "Co", "Co", "Co", "Co", "Si", "Co", "Co", "Co", "Si", "B", "Si", "B", "B", "N", "N", "N", "N", "N", "N", "B", "B", "B", "B", "B", "B", "N", "N", "N", "N", "N", "N", "B", "B", "B", "B", "B", "B", "N", "N", "N", "N", "N", "N", "B", "B", "B", "B", "B", "B", "N", "N", "N", "N", "N", "N", "B", "B", "B", "B", "B", "B", "N", "N", "N", "N", "N", "N", "B", "B", "B", "B", "B", "B", "N", "N", "N", "N", "N", "N", "B", "B", "B", "B", "B", "B", "N", "N", "N", "N", "N", "N", "B", "B", "B", "B", "B", "B", "N", "N", "N", "N", "N", "N", "B", "B", "B", "B", "B", "B", "N", "N", "N", "Co", "Co", "Co", "Si", "Si", "Si", "Si", "Co", "Co", "Co", "Co", "Co", "Co", "Co", "Si", "Si", "Si", "Si", "Co", "Co", "Co", "Co", "Co", "Co", "Co", "Co", "Si", "Si", "Si", "Si", "Co", "Co", "Co", "Co", "Co", "Co", "Co", "Co"], "cartesian_positions_angstrom": [[2.922, 2.301, -11.113], [2.457, 6.106, -11.144], [4.869, 4.323, -10.244], [4.98, 0.403, -10.097], [2.25, 4.113, -9.956], [2.518, 0.469, -9.884], [1.134, 6.232, -9.243], [3.746, 6.046, -9.078], [1.413, 2.209, -8.925], [3.909, 2.277, -8.835], [0.384, 4.139, -8.179], [5.046, 0.196, -7.768], [2.603, 7.632, -7.634], [5.076, 5.896, -7.601], [2.416, 5.045, -7.621], [2.825, 2.509, -7.144], [4.912, 2.53, -7.09], [2.556, 1.287, -6.326], [2.597, 3.765, -6.34], [2.515, 6.368, -6.32], [5.088, 6.462, -6.288], [0.001, 1.33, -6.27], [0.015, 3.767, -6.29], [3.812, 6.401, -5.435], [1.257, 6.404, -5.43], [1.276, 3.809, -5.423], [1.276, 1.278, -5.41], [3.865, 3.855, -5.419], [3.845, 1.262, -5.383], [1.273, 5.104, -4.529], [3.832, 5.118, -4.521], [1.277, 0.003, -4.506], [3.82, -0.002, -4.502], [3.836, 2.558, -4.495], [1.294, 2.553, -4.496], [2.55, 0.0, -3.603], [2.563, 2.556, -3.6], [2.552, 5.112, -3.619], [5.11, -0.002, -3.609], [5.117, 2.556, -3.601], [5.111, 5.11, -3.618], [2.555, 1.278, -2.71], [2.555, 3.832, -2.71], [2.555, 6.387, -2.71], [5.11, 1.278, -2.71], [5.11, 3.832, -2.71], [5.11, 6.387, -2.71], [3.832, 6.387, -1.807], [3.832, 1.278, -1.807], [3.832, 3.832, -1.807], [1.278, 6.387, -1.807], [1.278, 1.278, -1.807], [1.278, 3.832, -1.807], [3.832, 7.665, -0.903], [3.832, 2.555, -0.903], [3.832, 5.11, -0.903], [1.278, 7.665, -0.903], [1.278, 2.555, -0.903], [1.278, 5.11, -0.903], [0.0, 5.11, 0.0], [0.0, 0.0, 0.0], [0.0, 2.555, 0.0], [2.555, 5.11, 0.0], [2.555, 0.0, 0.0], [2.555, 2.555, 0.0], [0.0, 6.387, 0.903], [0.0, 1.278, 0.903], [0.0, 3.832, 0.903], [2.555, 6.387, 0.903], [2.555, 1.278, 0.903], [2.555, 3.832, 0.903], [1.278, 3.832, 1.807], [1.278, 6.387, 1.807], [1.278, 1.278, 1.807], [3.832, 3.832, 1.807], [3.832, 6.387, 1.807], [3.832, 1.278, 1.807], [1.278, 5.11, 2.71], [1.278, 7.665, 2.71], [1.278, 2.555, 2.71], [3.832, 5.11, 2.71], [3.832, 7.665, 2.71], [3.832, 2.555, 2.71], [2.557, 2.555, 3.613], [2.559, 5.113, 3.614], [2.556, 0.003, 3.614], [0.001, 2.557, 3.61], [-0.003, 5.112, 3.604], [0.0, 0.003, 3.603], [5.094, 6.391, 4.496], [2.548, 6.392, 4.513], [5.111, 3.835, 4.512], [5.113, 1.277, 4.511], [2.562, 3.829, 4.52], [2.562, 1.281, 4.524], [1.253, 6.391, 5.385], [3.829, 6.39, 5.402], [1.276, 3.836, 5.407], [1.274, 1.276, 5.409], [3.848, 3.834, 5.424], [3.851, 1.28, 5.425], [1.288, 2.553, 6.286], [1.246, 5.149, 6.299], [3.836, 7.666, 6.314], [3.823, 5.113, 6.311], [1.246, 7.633, 6.309], [3.877, 2.556, 6.364], [2.525, 7.64, 7.2], [5.088, 5.162, 7.213], [2.51, 5.135, 7.212], [5.094, 7.588, 7.23], [2.555, 2.561, 7.222], [0.076, 2.593, 7.239], [2.462, 1.242, 8.007], [2.425, 3.872, 8.024], [2.634, 6.387, 8.143], [0.546, 3.851, 8.77], [4.603, 6.389, 8.882], [0.678, 1.177, 8.939], [3.621, 0.849, 9.274], [3.574, 4.291, 9.304], [1.56, 6.547, 9.726], [1.546, 2.691, 10.377], [4.256, 2.563, 10.455], [0.166, 4.803, 11.08], [2.383, 0.757, 11.11], [4.962, 0.342, 11.281], [2.702, 4.377, 11.358], [1.621, 6.425, 12.181], [0.755, 2.607, 12.394], [3.922, 6.213, 12.235], [3.537, 2.341, 12.487], [1.018, 0.596, 13.325], [1.368, 4.498, 13.329], [4.186, 4.246, 13.455], [3.344, 0.346, 13.44], [0.092, 6.38, 14.321], [2.295, 2.548, 14.387], [2.66, 5.942, 14.548], [4.839, 2.096, 14.633], [1.601, 0.459, 15.487], [0.768, 4.259, 15.481], [3.912, 0.197, 15.615], [3.569, 4.019, 15.609], [1.037, 2.299, 16.61], [1.411, 6.123, 16.461], [4.189, 5.896, 16.639], [3.309, 2.047, 16.716], [0.049, 0.404, 17.634], [2.326, 4.204, 17.596], [2.587, 7.596, 17.766], [4.874, 3.809, 17.779], [1.694, 2.05, 18.857], [0.819, 5.942, 18.564]]}, "structure_relaxed_in_r2scan": {"lattice_angstrom": [[5.11, 0.0, 0.0], [0.0, 7.665, 0.0], [1.154, -0.159, 30.118]], "species": ["Si", "Si", "Si", "Si", "Co", "Co", "Co", "Co", "Si", "Co", "Co", "Co", "Si", "B", "Si", "B", "B", "N", "N", "N", "N", "N", "N", "B", "B", "B", "B", "B", "B", "N", "N", "N", "N", "N", "N", "B", "B", "B", "B", "B", "B", "N", "N", "N", "N", "N", "N", "B", "B", "B", "B", "B", "B", "N", "N", "N", "N", "N", "N", "B", "B", "B", "B", "B", "B", "N", "N", "N", "N", "N", "N", "B", "B", "B", "B", "B", "B", "N", "N", "N", "N", "N", "N", "B", "B", "B", "B", "B", "B", "N", "N", "N", "N", "N", "N", "B", "B", "B", "B", "B", "B", "N", "N", "N", "N", "N", "N", "B", "B", "B", "B", "B", "B", "N", "N", "N", "Co", "Co", "Co", "Si", "Si", "Si", "Si", "Co", "Co", "Co", "Co", "Co", "Co", "Co", "Si", "Si", "Si", "Si", "Co", "Co", "Co", "Co", "Co", "Co", "Co", "Co", "Si", "Si", "Si", "Si", "Co", "Co", "Co", "Co", "Co", "Co", "Co", "Co"], "cartesian_positions_angstrom": [[2.893, 2.171, -11.134], [2.552, 5.997, -11.189], [4.807, 4.143, -10.247], [4.851, 0.324, -10.112], [2.246, 4.028, -9.984], [2.348, 0.377, -9.845], [1.121, 6.139, -9.314], [3.76, 5.952, -9.097], [1.367, 2.176, -8.922], [3.944, 2.226, -8.882], [0.391, 4.115, -8.173], [5.025, 0.16, -7.794], [2.728, 7.669, -7.602], [5.009, 5.846, -7.58], [2.445, 5.064, -7.595], [2.756, 2.512, -7.177], [4.925, 2.515, -7.077], [2.558, 1.303, -6.318], [2.589, 3.769, -6.351], [2.506, 6.376, -6.329], [5.076, 6.435, -6.298], [0.006, 1.312, -6.282], [-0.002, 3.746, -6.28], [3.805, 6.401, -5.434], [1.249, 6.402, -5.439], [1.27, 3.804, -5.427], [1.276, 1.278, -5.417], [3.849, 3.841, -5.416], [3.839, 1.267, -5.393], [1.275, 5.1, -4.534], [3.827, 5.114, -4.532], [1.272, 0.002, -4.518], [3.818, 0.001, -4.51], [3.832, 2.549, -4.494], [1.29, 2.552, -4.503], [2.545, -0.0, -3.61], [2.556, 2.555, -3.603], [2.552, 5.111, -3.62], [5.107, -0.001, -3.612], [5.114, 2.555, -3.606], [5.106, 5.109, -3.622], [2.555, 1.278, -2.71], [2.555, 3.832, -2.71], [2.555, 6.387, -2.71], [5.11, 1.278, -2.71], [5.11, 3.832, -2.71], [5.11, 6.387, -2.71], [3.832, 6.387, -1.807], [3.832, 1.278, -1.807], [3.832, 3.832, -1.807], [1.278, 6.387, -1.807], [1.278, 1.278, -1.807], [1.278, 3.832, -1.807], [3.832, 7.665, -0.903], [3.832, 2.555, -0.903], [3.832, 5.11, -0.903], [1.278, 7.665, -0.903], [1.278, 2.555, -0.903], [1.278, 5.11, -0.903], [0.0, 5.11, 0.0], [0.0, 0.0, 0.0], [0.0, 2.555, 0.0], [2.555, 5.11, 0.0], [2.555, 0.0, 0.0], [2.555, 2.555, 0.0], [0.0, 6.387, 0.903], [0.0, 1.278, 0.903], [0.0, 3.832, 0.903], [2.555, 6.387, 0.903], [2.555, 1.278, 0.903], [2.555, 3.832, 0.903], [1.278, 3.832, 1.807], [1.278, 6.387, 1.807], [1.278, 1.278, 1.807], [3.832, 3.832, 1.807], [3.832, 6.387, 1.807], [3.832, 1.278, 1.807], [1.278, 5.11, 2.71], [1.278, 7.665, 2.71], [1.278, 2.555, 2.71], [3.832, 5.11, 2.71], [3.832, 7.665, 2.71], [3.832, 2.555, 2.71], [2.558, 2.553, 3.619], [2.555, 5.108, 3.616], [2.558, 0.0, 3.614], [-0.002, 2.545, 3.614], [-0.001, 5.109, 3.61], [-0.004, -0.002, 3.606], [5.1, 6.389, 4.498], [2.554, 6.389, 4.51], [5.112, 3.827, 4.508], [5.109, 1.269, 4.517], [2.557, 3.828, 4.525], [2.56, 1.276, 4.526], [1.258, 6.377, 5.395], [3.834, 6.375, 5.409], [1.271, 3.836, 5.416], [1.271, 1.264, 5.416], [3.847, 3.822, 5.431], [3.848, 1.276, 5.436], [1.286, 2.546, 6.3], [1.248, 5.136, 6.312], [3.845, 7.652, 6.314], [3.829, 5.103, 6.32], [1.247, 7.625, 6.314], [3.875, 2.549, 6.376], [2.533, 7.642, 7.198], [5.092, 5.147, 7.204], [2.516, 5.131, 7.22], [5.101, 7.618, 7.223], [2.551, 2.558, 7.235], [0.073, 2.584, 7.244], [2.476, 1.24, 8.02], [2.444, 3.867, 8.043], [2.616, 6.39, 8.141], [0.565, 3.861, 8.812], [4.574, 6.351, 8.869], [0.686, 1.127, 8.949], [3.631, 0.873, 9.274], [3.56, 4.224, 9.337], [1.527, 6.571, 9.652], [1.573, 2.608, 10.405], [4.302, 2.527, 10.507], [0.19, 4.901, 11.023], [2.389, 0.645, 11.144], [4.959, 0.257, 11.296], [2.714, 4.284, 11.431], [1.58, 6.357, 12.251], [0.803, 2.55, 12.43], [3.849, 6.162, 12.332], [3.57, 2.289, 12.543], [1.054, 0.565, 13.4], [1.428, 4.413, 13.439], [4.246, 4.204, 13.498], [3.342, 0.307, 13.518], [0.086, 6.351, 14.417], [2.34, 2.514, 14.485], [2.653, 5.912, 14.657], [4.876, 2.065, 14.704], [1.625, 0.442, 15.583], [0.78, 4.236, 15.587], [3.911, 0.186, 15.72], [3.612, 4.004, 15.699], [1.054, 2.277, 16.72], [1.378, 6.121, 16.577], [4.198, 5.879, 16.767], [3.316, 2.04, 16.842], [0.034, 0.399, 17.772], [2.36, 4.199, 17.742], [2.568, 7.605, 17.926], [4.898, 3.802, 17.899], [1.682, 2.06, 19.009], [0.863, 5.943, 18.726]]}}, {"contact_face": "(100)", "contact_strains_percent": [3.7, -2.5], "area_angstrom2": 52.2, "formula": "B80Co45N80Si26", "electron_barrier_eV": 3.42, "hole_barrier_eV": 2.36, "interface_energy_J_per_m2": 4.31, "rough_electron_barriers_at_the_semiconductors_upper_and_lower_faces_from_the_field_in_its_middle_eV": [3.51, 3.33], "k_mesh": [4, 4, 1], "largest_force_eV_per_angstrom": 0.408, "relaxation_settled": false, "thickest_mixed_layer_angstrom": 0.0, "contact_atoms": 71, "contact_atoms_over_3.6_angstrom_from_the_semiconductors": 44, "structure_from_the_learned_potential": {"lattice_angstrom": [[5.11, 5.11, 0.0], [-5.11, 5.11, 0.0], [0.665, -2.686, 33.022]], "species": ["Si", "Si", "Co", "Co", "Co", "Co", "Co", "Co", "Si", "Co", "Co", "Si", "Si", "Si", "Co", "Co", "Co", "Co", "Si", "Si", "B", "B", "B", "B", "N", "N", "N", "N", "N", "N", "N", "N", "B", "B", "B", "B", "B", "B", "B", "B", "N", "N", "N", "N", "N", "N", "N", "N", "B", "B", "B", "B", "B", "B", "B", "B", "N", "N", "N", "N", "N", "N", "N", "N", "B", "B", "B", "B", "B", "B", "B", "B", "N", "N", "N", "N", "N", "N", "N", "N", "B", "B", "B", "B", "B", "B", "B", "B", "N", "N", "N", "N", "N", "N", "N", "N", "B", "B", "B", "B", "B", "B", "B", "B", "N", "N", "N", "N", "N", "N", "N", "N", "B", "B", "B", "B", "B", "B", "B", "B", "N", "N", "N", "N", "N", "N", "N", "N", "B", "B", "B", "B", "B", "B", "B", "B", "N", "N", "N", "N", "N", "N", "N", "N", "B", "B", "B", "B", "B", "B", "B", "B", "N", "N", "N", "N", "N", "N", "N", "N", "B", "B", "B", "B", "B", "B", "B", "B", "N", "N", "N", "N", "N", "N", "N", "N", "B", "B", "B", "B", "Si", "Si", "Co", "Co", "Co", "Co", "Si", "Si", "Co", "Co", "Co", "Co", "Si", "Si", "Co", "Si", "Co", "Co", "Si", "Co", "Co", "Co", "Co", "Co", "Co", "Si", "Si", "Si", "Si", "Co", "Co", "Co", "Co", "Co", "Co", "Co", "Co", "Si", "Si", "Si", "Si", "Co", "Co", "Co", "Co", "Co", "Co", "Co", "Co", "Si", "Si"], "cartesian_positions_angstrom": [[-2.067, 3.379, -13.169], [0.48, 0.831, -13.145], [2.198, 2.52, -13.086], [-0.365, 5.069, -13.048], [3.865, 4.317, -12.298], [1.387, 6.778, -12.296], [-2.782, 5.244, -12.042], [-0.235, 2.686, -12.033], [0.589, 8.655, -11.422], [1.533, 4.339, -11.292], [-1.022, 6.876, -11.083], [3.128, 6.085, -11.025], [1.895, 2.102, -10.944], [-0.642, 4.718, -10.852], [-2.366, 3.241, -10.656], [0.178, 0.68, -10.57], [-1.247, 8.941, -9.616], [1.126, 6.39, -9.598], [1.164, 8.948, -9.219], [1.608, 3.924, -9.214], [-1.041, 6.421, -9.03], [-1.082, 1.244, -8.986], [-1.45, 3.811, -8.974], [1.03, 1.262, -8.912], [-1.286, 5.111, -8.168], [-1.249, 2.556, -8.145], [-1.266, 7.603, -8.141], [1.279, 2.527, -8.129], [3.835, 5.17, -8.103], [1.255, 7.653, -8.07], [1.288, 5.149, -8.07], [-3.822, 5.173, -8.055], [-2.513, 7.654, -7.223], [2.527, 7.648, -7.216], [2.572, 5.151, -7.215], [-0.006, 7.65, -7.218], [0.021, 5.11, -7.214], [0.001, 2.571, -7.189], [-2.551, 5.139, -7.188], [5.08, 5.108, -7.177], [2.566, 3.84, -6.324], [-2.549, 3.842, -6.32], [0.013, 3.833, -6.319], [-0.001, 8.942, -6.307], [-2.543, 6.4, -6.3], [-0.009, 6.378, -6.298], [2.562, 6.403, -6.295], [-0.001, 1.288, -6.297], [1.28, 8.942, -5.404], [1.29, 3.83, -5.411], [-1.273, 8.943, -5.404], [1.279, 6.386, -5.404], [-1.267, 3.832, -5.412], [-1.271, 6.39, -5.394], [-3.828, 6.392, -5.399], [-1.279, 1.282, -5.391], [-3.838, 5.113, -4.516], [1.278, 7.665, -4.514], [3.83, 5.11, -4.503], [1.276, 5.106, -4.513], [-1.279, 7.667, -4.502], [1.287, 2.556, -4.513], [-1.282, 5.107, -4.508], [-1.272, 2.561, -4.506], [5.109, 5.109, -3.602], [0.008, 2.558, -3.603], [-2.552, 2.553, -3.605], [-2.562, 5.11, -3.603], [2.557, 2.557, -3.598], [2.554, 5.111, -3.603], [-0.002, 5.108, -3.6], [0.003, 7.665, -3.603], [0.0, 1.278, -2.71], [0.0, 3.832, -2.71], [-2.555, 3.832, -2.71], [-2.555, 6.387, -2.71], [2.555, 3.832, -2.71], [2.555, 6.387, -2.71], [0.0, 6.387, -2.71], [0.0, 8.942, -2.71], [-3.832, 3.832, -1.807], [1.278, 1.278, -1.807], [3.832, 6.387, -1.807], [-1.278, 3.832, -1.807], [-1.278, 6.387, -1.807], [3.832, 3.832, -1.807], [1.278, 3.832, -1.807], [1.278, 6.387, -1.807], [-3.832, 5.11, -0.903], [1.278, 2.555, -0.903], [-1.278, 2.555, -0.903], [-1.278, 5.11, -0.903], [-1.278, 7.665, -0.903], [3.832, 5.11, -0.903], [1.278, 5.11, -0.903], [1.278, 7.665, -0.903], [-2.555, 2.555, 0.0], [-2.555, 5.11, 0.0], [5.11, 5.11, 0.0], [0.0, 2.555, 0.0], [0.0, 5.11, 0.0], [0.0, 7.665, 0.0], [2.555, 2.555, 0.0], [2.555, 5.11, 0.0], [-2.555, 3.832, 0.903], [-2.555, 6.387, 0.903], [0.0, 1.278, 0.903], [0.0, 3.832, 0.903], [0.0, 6.387, 0.903], [0.0, 8.942, 0.903], [2.555, 3.832, 0.903], [2.555, 6.387, 0.903], [3.832, 6.387, 1.807], [-1.278, 3.832, 1.807], [-3.832, 3.832, 1.807], [1.278, 1.278, 1.807], [1.278, 3.832, 1.807], [1.278, 6.387, 1.807], [-1.278, 6.387, 1.807], [3.832, 3.832, 1.807], [-1.278, 2.555, 2.71], [-1.278, 5.11, 2.71], [-3.832, 5.11, 2.71], [1.278, 2.555, 2.71], [1.278, 5.11, 2.71], [1.278, 7.665, 2.71], [-1.278, 7.665, 2.71], [3.832, 5.11, 2.71], [5.111, 5.104, 3.6], [0.0, 2.551, 3.61], [2.557, 7.66, 3.6], [-2.555, 5.107, 3.611], [2.555, 2.562, 3.602], [2.557, 5.107, 3.605], [0.0, 5.113, 3.607], [0.0, 7.663, 3.61], [2.55, 3.83, 4.51], [-0.002, 3.836, 4.512], [0.002, 8.943, 4.518], [-0.001, 1.266, 4.514], [0.002, 6.385, 4.524], [-2.55, 3.821, 4.508], [2.551, 6.385, 4.513], [-2.55, 6.398, 4.512], [-3.818, 3.827, 5.402], [1.274, 3.839, 5.409], [1.28, 1.282, 5.4], [3.828, 6.378, 5.405], [3.824, 3.83, 5.411], [-1.278, 6.398, 5.414], [1.282, 6.382, 5.42], [-1.277, 3.833, 5.408], [-3.819, 5.113, 6.293], [3.825, 5.103, 6.302], [1.293, 7.66, 6.304], [1.266, 2.566, 6.31], [-1.281, 2.553, 6.31], [-1.288, 7.666, 6.326], [-1.273, 5.116, 6.319], [1.271, 5.099, 6.328], [-0.011, 10.215, 7.173], [-2.55, 5.122, 7.201], [0.034, 7.676, 7.209], [-0.013, 2.542, 7.216], [0.006, 5.137, 7.232], [2.526, 2.581, 7.228], [2.556, 7.628, 7.233], [2.563, 5.098, 7.25], [0.061, 8.962, 8.061], [0.028, 1.259, 8.072], [0.044, 6.397, 8.078], [2.59, 6.362, 8.11], [-2.551, 3.821, 8.13], [-2.629, 6.408, 8.143], [2.503, 3.82, 8.152], [-0.028, 3.83, 8.199], [-3.864, 4.013, 8.908], [-1.319, 3.837, 9.011], [1.208, 1.236, 9.005], [1.299, 3.872, 9.055], [-1.225, 6.682, 9.195], [3.83, 6.149, 9.416], [1.352, 6.241, 9.556], [-1.182, 8.946, 9.606], [0.376, 2.506, 10.446], [-4.144, 5.17, 10.613], [-1.829, 4.858, 10.654], [1.046, 8.091, 10.681], [1.952, 4.178, 10.993], [-0.578, 6.683, 11.204], [-1.908, 2.442, 11.212], [-2.918, 6.793, 12.072], [-1.304, 8.55, 12.15], [1.354, 5.978, 12.166], [-0.386, 4.314, 12.252], [0.056, 2.132, 12.661], [3.492, 5.563, 12.785], [0.91, 8.132, 12.859], [-2.531, 4.702, 12.94], [1.757, 3.819, 13.447], [-0.854, 6.398, 13.542], [-1.787, 2.806, 13.831], [-4.409, 5.426, 13.817], [1.557, 6.215, 14.466], [-0.982, 8.769, 14.463], [-0.108, 4.535, 14.631], [-2.704, 7.08, 14.6], [3.699, 5.797, 15.08], [1.165, 8.368, 15.134], [0.279, 2.384, 15.206], [-2.27, 4.937, 15.249], [2.037, 4.128, 15.855], [-0.51, 6.699, 15.885], [-2.098, 2.536, 16.234], [-4.67, 5.109, 16.228], [-0.357, 4.297, 16.89], [-2.905, 6.85, 16.886], [1.324, 5.969, 16.996], [-1.232, 8.533, 17.014], [0.054, 2.148, 17.478], [-2.512, 4.693, 17.5], [3.469, 5.571, 17.6], [0.922, 8.123, 17.612], [1.722, 3.834, 18.271], [-0.818, 6.374, 18.279], [-1.783, 2.852, 18.616], [-4.363, 5.411, 18.612], [1.558, 6.218, 19.291], [-0.998, 8.768, 19.297], [-0.078, 4.559, 19.49], [-2.664, 7.1, 19.381]]}, "structure_relaxed_in_r2scan": {"lattice_angstrom": [[5.11, 5.11, 0.0], [-5.11, 5.11, 0.0], [0.572, -2.531, 33.165]], "species": ["Si", "Si", "Co", "Co", "Co", "Co", "Co", "Co", "Si", "Co", "Co", "Si", "Si", "Si", "Co", "Co", "Co", "Co", "Si", "Si", "B", "B", "B", "B", "N", "N", "N", "N", "N", "N", "N", "N", "B", "B", "B", "B", "B", "B", "B", "B", "N", "N", "N", "N", "N", "N", "N", "N", "B", "B", "B", "B", "B", "B", "B", "B", "N", "N", "N", "N", "N", "N", "N", "N", "B", "B", "B", "B", "B", "B", "B", "B", "N", "N", "N", "N", "N", "N", "N", "N", "B", "B", "B", "B", "B", "B", "B", "B", "N", "N", "N", "N", "N", "N", "N", "N", "B", "B", "B", "B", "B", "B", "B", "B", "N", "N", "N", "N", "N", "N", "N", "N", "B", "B", "B", "B", "B", "B", "B", "B", "N", "N", "N", "N", "N", "N", "N", "N", "B", "B", "B", "B", "B", "B", "B", "B", "N", "N", "N", "N", "N", "N", "N", "N", "B", "B", "B", "B", "B", "B", "B", "B", "N", "N", "N", "N", "N", "N", "N", "N", "B", "B", "B", "B", "B", "B", "B", "B", "N", "N", "N", "N", "N", "N", "N", "N", "B", "B", "B", "B", "Si", "Si", "Co", "Co", "Co", "Co", "Si", "Si", "Co", "Co", "Co", "Co", "Si", "Si", "Co", "Si", "Co", "Co", "Si", "Co", "Co", "Co", "Co", "Co", "Co", "Si", "Si", "Si", "Si", "Co", "Co", "Co", "Co", "Co", "Co", "Co", "Co", "Si", "Si", "Si", "Si", "Co", "Co", "Co", "Co", "Co", "Co", "Co", "Co", "Si", "Si"], "cartesian_positions_angstrom": [[-1.996, 3.249, -13.194], [0.578, 0.714, -13.189], [2.274, 2.402, -13.09], [-0.285, 4.954, -13.036], [3.931, 4.215, -12.318], [1.456, 6.646, -12.33], [-2.699, 5.101, -12.016], [-0.164, 2.551, -12.033], [0.658, 8.54, -11.427], [1.621, 4.225, -11.337], [-0.945, 6.75, -11.094], [3.205, 5.978, -11.039], [1.981, 1.99, -10.931], [-0.552, 4.57, -10.83], [-2.298, 3.089, -10.652], [0.271, 0.555, -10.604], [-1.268, 8.899, -9.643], [1.173, 6.411, -9.659], [1.236, 8.966, -9.236], [1.547, 3.916, -9.243], [-1.059, 6.423, -9.027], [-1.148, 1.253, -9.02], [-1.421, 3.826, -8.995], [1.02, 1.263, -8.95], [-1.291, 5.114, -8.174], [-1.255, 2.567, -8.159], [-1.256, 7.601, -8.143], [1.263, 2.51, -8.153], [3.825, 5.166, -8.135], [1.258, 7.675, -8.087], [1.282, 5.135, -8.085], [-3.829, 5.192, -8.069], [-2.522, 7.648, -7.246], [2.532, 7.654, -7.24], [2.566, 5.142, -7.242], [0.002, 7.652, -7.231], [0.026, 5.123, -7.233], [-0.008, 2.574, -7.209], [-2.556, 5.142, -7.206], [5.071, 5.106, -7.212], [2.56, 3.828, -6.347], [-2.554, 3.846, -6.333], [-0.003, 3.836, -6.328], [-0.009, 8.946, -6.322], [-2.544, 6.396, -6.314], [-0.002, 6.381, -6.311], [2.552, 6.405, -6.314], [-0.008, 1.291, -6.317], [1.272, 8.945, -5.414], [1.288, 3.836, -5.424], [-1.283, 8.946, -5.424], [1.275, 6.393, -5.413], [-1.283, 3.838, -5.413], [-1.266, 6.392, -5.406], [-3.836, 6.393, -5.405], [-1.286, 1.286, -5.41], [-3.834, 5.11, -4.515], [1.277, 7.667, -4.521], [3.826, 5.113, -4.515], [1.279, 5.116, -4.522], [-1.272, 7.671, -4.517], [1.28, 2.562, -4.519], [-1.281, 5.113, -4.514], [-1.28, 2.562, -4.512], [5.107, 5.11, -3.614], [0.001, 2.556, -3.613], [-2.561, 2.557, -3.612], [-2.556, 5.109, -3.61], [2.56, 2.559, -3.616], [2.551, 5.109, -3.613], [0.0, 5.112, -3.615], [0.004, 7.667, -3.614], [0.0, 1.278, -2.71], [0.0, 3.832, -2.71], [-2.555, 3.832, -2.71], [-2.555, 6.387, -2.71], [2.555, 3.832, -2.71], [2.555, 6.387, -2.71], [0.0, 6.387, -2.71], [0.0, 8.942, -2.71], [-3.832, 3.832, -1.807], [1.278, 1.278, -1.807], [3.832, 6.387, -1.807], [-1.278, 3.832, -1.807], [-1.278, 6.387, -1.807], [3.832, 3.832, -1.807], [1.278, 3.832, -1.807], [1.278, 6.387, -1.807], [-3.832, 5.11, -0.903], [1.278, 2.555, -0.903], [-1.278, 2.555, -0.903], [-1.278, 5.11, -0.903], [-1.278, 7.665, -0.903], [3.832, 5.11, -0.903], [1.278, 5.11, -0.903], [1.278, 7.665, -0.903], [-2.555, 2.555, 0.0], [-2.555, 5.11, 0.0], [5.11, 5.11, 0.0], [0.0, 2.555, 0.0], [0.0, 5.11, 0.0], [0.0, 7.665, 0.0], [2.555, 2.555, 0.0], [2.555, 5.11, 0.0], [-2.555, 3.832, 0.903], [-2.555, 6.387, 0.903], [0.0, 1.278, 0.903], [0.0, 3.832, 0.903], [0.0, 6.387, 0.903], [0.0, 8.942, 0.903], [2.555, 3.832, 0.903], [2.555, 6.387, 0.903], [3.832, 6.387, 1.807], [-1.278, 3.832, 1.807], [-3.832, 3.832, 1.807], [1.278, 1.278, 1.807], [1.278, 3.832, 1.807], [1.278, 6.387, 1.807], [-1.278, 6.387, 1.807], [3.832, 3.832, 1.807], [-1.278, 2.555, 2.71], [-1.278, 5.11, 2.71], [-3.832, 5.11, 2.71], [1.278, 2.555, 2.71], [1.278, 5.11, 2.71], [1.278, 7.665, 2.71], [-1.278, 7.665, 2.71], [3.832, 5.11, 2.71], [5.109, 5.109, 3.616], [-0.001, 2.558, 3.611], [2.557, 7.665, 3.616], [-2.553, 5.111, 3.606], [2.554, 2.556, 3.618], [2.557, 5.107, 3.614], [-0.002, 5.107, 3.614], [0.0, 7.664, 3.615], [2.548, 3.831, 4.522], [-0.004, 3.83, 4.514], [0.004, 8.937, 4.517], [-0.001, 1.279, 4.516], [-0.007, 6.385, 4.516], [-2.55, 3.838, 4.511], [2.554, 6.381, 4.516], [-2.554, 6.383, 4.514], [-3.821, 3.827, 5.409], [1.266, 3.832, 5.417], [1.28, 1.28, 5.408], [3.83, 6.384, 5.418], [3.831, 3.832, 5.423], [-1.283, 6.389, 5.416], [1.277, 6.382, 5.412], [-1.276, 3.83, 5.416], [-3.826, 5.111, 6.31], [3.833, 5.106, 6.324], [1.29, 7.657, 6.308], [1.273, 2.558, 6.319], [-1.276, 2.555, 6.332], [-1.29, 7.656, 6.331], [-1.281, 5.111, 6.329], [1.274, 5.098, 6.32], [-0.008, 10.201, 7.209], [-2.556, 5.122, 7.206], [0.029, 7.666, 7.215], [-0.002, 2.536, 7.226], [0.01, 5.131, 7.223], [2.529, 2.579, 7.24], [2.553, 7.627, 7.238], [2.554, 5.109, 7.25], [0.048, 8.937, 8.083], [0.034, 1.26, 8.106], [0.044, 6.382, 8.074], [2.59, 6.364, 8.11], [-2.56, 3.827, 8.122], [-2.616, 6.399, 8.147], [2.498, 3.831, 8.141], [-0.02, 3.828, 8.187], [-3.867, 3.94, 8.916], [-1.324, 3.878, 8.981], [1.235, 1.19, 9.013], [1.307, 3.916, 9.021], [-1.209, 6.609, 9.216], [3.817, 6.11, 9.394], [1.358, 6.282, 9.571], [-1.202, 8.923, 9.629], [0.504, 2.556, 10.491], [-4.125, 5.207, 10.679], [-1.801, 4.815, 10.671], [1.064, 8.121, 10.705], [1.943, 4.247, 10.999], [-0.57, 6.71, 11.244], [-1.82, 2.419, 11.16], [-2.916, 6.918, 12.027], [-1.266, 8.6, 12.198], [1.354, 6.064, 12.227], [-0.36, 4.371, 12.309], [0.054, 2.217, 12.78], [3.496, 5.616, 12.845], [0.918, 8.245, 12.888], [-2.474, 4.83, 12.984], [1.794, 3.88, 13.498], [-0.825, 6.489, 13.596], [-1.834, 2.851, 13.869], [-4.406, 5.466, 13.85], [1.542, 6.269, 14.529], [-0.998, 8.826, 14.543], [-0.12, 4.58, 14.698], [-2.688, 7.142, 14.719], [3.669, 5.831, 15.163], [1.119, 8.384, 15.215], [0.274, 2.427, 15.27], [-2.284, 4.981, 15.308], [1.992, 4.156, 15.932], [-0.557, 6.71, 15.971], [-2.103, 2.596, 16.306], [-4.666, 5.167, 16.298], [-0.382, 4.322, 16.971], [-2.934, 6.88, 16.994], [1.313, 6.02, 17.098], [-1.245, 8.578, 17.105], [0.031, 2.186, 17.566], [-2.522, 4.736, 17.592], [3.444, 5.6, 17.705], [0.896, 8.157, 17.707], [1.707, 3.885, 18.383], [-0.814, 6.41, 18.395], [-1.822, 2.869, 18.752], [-4.403, 5.428, 18.737], [1.538, 6.253, 19.406], [-1.006, 8.795, 19.386], [-0.112, 4.581, 19.623], [-2.7, 7.116, 19.48]]}}], "notes_on_the_results": {"notes": ["the relaxation of cell 2 stopped before it had settled, so those values aren't a fully relaxed interface's", "the search could add or remove atoms at the chemical potentials given, as if from a reservoir, and the interface energy includes what that gained; had the two crystals been their only source, with pure elements left over, the same cells would give 4.33 J/m², or less if those elements reacted in turn"]}, "run_times": ["structure search with the learned potential PET-MAD, 3 runs (154 to 231 atoms): 996 to 1,445 s each on 16 vCPUs (AMD EPYC, Intel Xeon).", "r²SCAN relaxation in our DFT code (154 atoms): 1,148 s on 16 vCPUs (Intel Xeon).", "r²SCAN single point in our DFT code (154 atoms): 2,398 s on 16 vCPUs (Intel Xeon).", "r²SCAN relaxation in our DFT code (231 atoms): 5,229 s on 16 vCPUs (Intel Xeon).", "r²SCAN single point in our DFT code (231 atoms): 759 s on 16 vCPUs (Intel Xeon)."]}